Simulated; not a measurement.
{"formula": "Ca2CoPt3Si4", "space_group": "P-4m2", "property": "relaxed structure and formation energy", "method": {"name": "r²SCAN", "program": "dft", "known_error": "On magnetic metals in our tests, it missed measured formation enthalpies by 0.08 eV per atom and volumes by 2% on average. Its competing phases and elements may have used any of our builds. Put on one zero, their energies agreed within 0.13 meV per atom in nine of ten, but about one magnetic run in fifty ended in another state."}, "notes": ["A learned potential took the relaxation's first steps, and DFT finished it. No distortion of lower symmetry was looked for, except any that an order of spins or orbitals brings, so the crystal may be unstable against one.", "The values with spin–orbit coupling rest on a further run, with no atom moved and the spins started along c. All the others leave it out.", "The hull is built from a list of measured and predicted phases of these elements, in the same method. Most of those were relaxed by a learned potential and then loosely by DFT, which in a few left the potential's cell as it was.", "In our tests the cohesive energies of 22 transition metals missed by 0.4 eV per atom on average, and a compound carries its elements' errors in proportion.", "The states at the Fermi level are averaged over about 0.1 eV.", "A label such as Pt1 counts that element's sites, in the structure's order.", "Our list of phases has no other structure of this formula, so none was compared.", "r²SCAN puts the magnetic metals Cr, Fe and Co too low in energy beside many of their compounds, so one that has been made can seem unstable, most of all where that element is among its competing phases. In our tests, the formation energies of CoSb, Co₂P, Zr₂Co, HfCo₂, FeGe, FeSi and Cr₃Si lay about 0.1 to 0.2 eV per atom above measured ones, but those of Pt's alloys with Cr or Fe (CrPt₃, FePt, FePt₃ and Fe₃Pt) lay about as far below.", "r²SCAN can give a metal moments that are too large, or that the real one lacks, and can choose the wrong order."], "structure": {"cell": {"a": 4.115, "c": 9.954}, "sites": [["Ca", "2g", 0, 0.5, 0.2471], ["Co", "1a", 0, 0, 0], ["Pt", "1b", 0.5, 0.5, 0], ["Pt", "2g", 0, 0.5, 0.6298], ["Si", "1c", 0.5, 0.5, 0.5], ["Si", "1d", 0, 0, 0.5], ["Si", "2g", 0, 0.5, 0.8763]], "relaxed_in": "r²SCAN", "before_relaxation": {"source": "a calculated one from the Alexandria database", "space_group": "P-4m2", "cell": {"a": 4.081, "c": 10.21}, "sites": [["Ca", "2g", 0, 0.5, 0.2482], ["Co", "1a", 0, 0, 0], ["Pt", "1b", 0.5, 0.5, 0], ["Pt", "2g", 0, 0.5, 0.6328], ["Si", "1c", 0.5, 0.5, 0.5], ["Si", "1d", 0, 0, 0.5], ["Si", "2g", 0, 0.5, 0.8733]]}}, "values": {"formation_energy_eV_per_atom": -0.901, "energy_above_hull_meV_per_atom": 22, "cohesive_energy_eV_per_atom": 5.36, "band_gap_eV": 0.0, "states_at_fermi_level_per_eV_per_atom": 0.39, "unenhanced_sommerfeld_coefficient_mJ_per_K2_per_mol_of_atoms": 0.93, "density_g_per_cm3": 8.24, "volume_Å3_per_atom": 16.85, "magnetic_order": "antiferromagnetic", "kind_of_order_is_decided_in_this_method": true, "net_moment_μB_per_formula_unit": 0.0, "formation_energy_with_spin_orbit_eV_per_atom": -0.895, "band_gap_with_spin_orbit_eV": 0.0, "states_at_fermi_level_with_spin_orbit_per_eV_per_atom": 0.42, "dimensions_of_bonding": 3, "is_polar": false, "nearest_neighbours_Å": {"Co–Si": 2.4, "Pt–Si": 2.4, "Ca–Pt": 3.16}, "neighbours": {"Ca": "6 Pt (4 at 3.16 and 2 at 3.21 Å), 8 Si (4 at 3.16 and 4 at 3.25 Å) and 2 Co at 3.21 Å [1 more Si at 3.69 Å]", "Co": "4 Si at 2.40 Å, 4 Pt at 2.91 Å and 4 Ca at 3.21 Å", "Pt1": "4 Si at 2.40 Å, 4 Co at 2.91 Å and 4 Ca at 3.21 Å", "Pt2": "5 Si (4 at 2.43 and 1 at 2.45 Å) and 4 Ca at 3.16 Å", "Si1 and Si2": "4 Pt at 2.43 Å, 4 Si at 2.91 Å and 4 Ca at 3.25 Å", "Si3": "2 Co at 2.40 Å, 3 Pt (2 at 2.40 and 1 at 2.45 Å) and 4 Ca at 3.16 Å [1 more Ca at 3.69 Å]"}, "shortest_distances_of_other_pairs_Å": {"Pt–Pt": 3.89}, "lowest_mixture_of_other_formulas": [{"formula": "CaPt2Si2", "space_group": "P4/nmm", "share_of_atoms": 0.5, "formation_energy_eV_per_atom": -1.013, "structure_is_by_analogy": true}, {"formula": "CaPtSi", "space_group": "P2_13", "share_of_atoms": 0.3, "formation_energy_eV_per_atom": -1.071, "structure_is_from": "the Materials Project"}, {"formula": "CoSi", "space_group": "P2_13", "share_of_atoms": 0.2, "formation_energy_eV_per_atom": -0.479, "structure_is_from": "the Materials Project"}], "energy_above_that_mixture_meV_per_atom": 22}, "notes_on_the_results": {"notes": ["The formation energy is relative to fcc Ca, ferromagnetic fcc Co (lower in r²SCAN than its usual form), fcc Pt and diamond Si."]}, "run_times": {"relaxation_and_ground_state": ["The learned potential PET-OMat, first guess at the structure, which DFT may not use (10 atoms): 13 s on 4 vCPUs (AMD EPYC).", "r²SCAN single point, 8 runs: from 12 s (10 atoms, 196 k-points, light settings) to 44 s (20 atoms, 98 k-points, spin-polarised, light settings) on 4 vCPUs (AMD EPYC), summing to 3.5 min.", "r²SCAN single point, 6 runs (spin-polarised): from 16 s (20 atoms, 108 k-points, light settings) to 34 s (40 atoms, 49 k-points, light settings) on 16 vCPUs (AMD EPYC), summing to 2.3 min.", "r²SCAN relaxation, 3 runs (spin-polarised): from 21 s (10 atoms, 256 k-points, 6 steps) to 53 s (20 atoms, 288 k-points, 4 steps) on 16 vCPUs (AMD EPYC), summing to 99 s.", "r²SCAN single point with band energies (20 atoms, 288 k-points, bands at 91 k-points, spin-polarised): 74 s on 16 vCPUs (AMD EPYC).", "r²SCAN single point with density of states (20 atoms, 75 k-points, 600-point k-mesh for the density of states, spin-polarised): 34 s on 16 vCPUs (AMD EPYC).", "r²SCAN+SOC single point with density of states (20 atoms, 75 k-points, 600-point k-mesh for the density of states): 72 s on 16 vCPUs (AMD EPYC).", "Together these used 2.1 vCPU-hours."]}}